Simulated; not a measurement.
{"formula": "La2O2(SO4)", "space_group": "C2/c", "property": "refractive index and optical absorption", "method": {"name": "r²SCAN by independent particles, moved to HSE06's gap, without excitons, local fields, phonons or spin–orbit coupling", "program": "dft", "known_error": "In our tests on 54 crystals with direct gaps over 1.2 eV, it missed the refractive index measured below the gap by 3% on average, while Abbe numbers were about a quarter too high, and absorption near the edge was often only half the measured."}, "notes": ["r²SCAN misplaces the f levels of La, so the transitions from or to them are unreliable.", "The onsets share the error of HSE06's gap. In our tests on 19 crystals other than halides to which it gave over 6 eV, HSE06 missed the measured gap, mostly an edge of absorption, by 0.65 eV on average, and was usually too narrow.", "The remaining notes are on the crystal's structure and ground state.", "The gap in r²SCAN is typically 20 to 30% too narrow, by our tests."], "structure": {"cell": {"a": 14.41, "b": 4.289, "c": 8.387, "beta": 107.04}, "sites": [["La", "8f", 0.1673, 0.0058, 0.0836], ["S", "4e", 0, 0.442, 0.25], ["O", "8f", 0.001, 0.2387, 0.3942], ["O", "8f", 0.0888, 0.3658, 0.793], ["O", "8f", 0.2474, 0.4869, 0.6236]], "relaxed_in": "r²SCAN", "starting_structure": "a calculated one from the Materials Project"}, "values": {"refractive_index_at_long_wavelengths": 1.84, "electronic_permittivity": 3.38, "refractive_index_at_589_nm": 1.86, "refractive_index_at_589_nm_by_polarisation": {"perpendicular to the bc plane": 1.84, "along c": 1.87, "along b": 1.87}, "birefringence_at_long_wavelengths": 0.033, "birefringence_at_589_nm": 0.036, "abbe_number": 58, "onset_of_direct_absorption_at_1_per_μm_eV": 7.01, "onset_above_band_gap_eV": 0.22, "onset_of_direct_absorption_at_10_per_μm_eV": 7.11, "direct_absorption_at_589_nm_per_μm": 0, "efficiency_of_an_ideal_solar_cell_0.5_μm_thick_by_direct_absorption_percent": 0.0}, "ground_state": {"method": "r²SCAN", "program": "dft", "energy_above_hull_meV_per_atom": 0, "magnetic_order": "none"}, "notes_on_the_results": {"notes": ["Every transition is moved up by 1.48 eV, which makes the least direct gap 6.97 eV, as in HSE06. The band gap in HSE06 is 6.80 eV, and without phonons nothing is absorbed between the two.", "The transition across r²SCAN's least direct gap, at Γ, is forbidden or nearly so: its Kane energy 2|p|²/m is under 0.01 eV. The first transition at that point whose mean Kane energy is 1 eV or more lies 0.22 eV higher.", "The polarisations' onsets lie close together: their spread, from where one reaches 1 per μm to where all do, is 0.03 eV.", "Up to 14 eV, the mean ε₂, smoothed, has peaks of 3.1 at 8.4 eV and 6.7 at 11.2 eV."]}, "run_times": {"this_property": ["HSE06 single point with band energies (18 atoms, 30 k-points, bands at 3 k-points): 65 s on 16 vCPUs (AMD EPYC).", "r²SCAN single point with independent-particle optics, 2 runs (18 atoms, 80 k-points): 20 s (1 k-point for the optics, 83 empty bands) and 6.4 min (102 empty bands) on 4 vCPUs (AMD EPYC).", "Together these used 44 vCPU-minutes."]}}